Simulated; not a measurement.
{"formula": "LaPuNBr3", "space_group": "C2/m", "property": "band gap", "method": {"name": "HSE06, without phonons or spin–orbit coupling", "program": "dft", "known_error": "We have no test on such magnets, and in our tests on four magnetic dioxides of actinides HSE06 missed the measured gap by 0.3 eV on average."}, "notes": ["Whether the gap is direct is judged in the zone of the magnetic cell, which is twice as large as the crystal's primitive cell and folds its bands.", "Spin–orbit coupling, which is left out, splits a partly filled f shell, and may change this gap markedly.", "The remaining notes are on the crystal's structure and ground state.", "A partly filled 5f shell has several states in r²SCAN, and a calculation can end in one that is up to 0.1 eV per atom above the lowest, with another gap and another ranking of the magnetic orders.", "r²SCAN puts the filled 5f levels of plutonium too high and the empty ones too low, so the real gap may be much wider than r²SCAN's, as it was by 1.5 to 2 eV in our tests of three dioxides.", "r²SCAN+rVV10 can choose the wrong magnetic order, or give one to a crystal that really has none."], "caution": "Some of these results are doubtful; see the notes after them.", "values": {"band_gap_eV": 2.31, "gap_type": "indirect", "least_direct_gap_eV": 2.37, "band_gap_with_spin_orbit_eV": null}, "structure": {"cell": {"a": 16.71, "b": 4.079, "c": 11.07, "beta": 118.68}, "sites": [["La", "4i", 0.1325, 0, 0.2874], ["Pu", "4i", 0.4157, 0, 0.047], ["N", "4i", 0.4311, 0, 0.8536], ["Br", "4i", 0.0567, 0, 0.7394], ["Br", "4i", 0.2271, 0, 0.1134], ["Br", "4i", 0.3423, 0, 0.4842]], "relaxed_in": "r²SCAN+rVV10", "starting_structure": "a calculated one from the Open Quantum Materials Database"}, "ground_state": {"method": "r²SCAN+rVV10", "program": "dft", "energy_above_hull_meV_per_atom": 16, "band_gap_eV": 0.67, "band_gap_with_spin_orbit_eV": 0.53, "magnetic_order": "antiferromagnetic"}, "notes_on_the_results": {"notes": ["HSE06's state is the lower of two that were found with the d or f orbitals filled differently, by 1 meV per atom.", "HSE06 with spin–orbit coupling isn't set up here for magnets. The change that the coupling makes in r²SCAN+rVV10 would leave a gap of 2.17 eV, but what it does to this partly filled shell there needn't hold in HSE06.", "The remaining notes are on the crystal's structure and ground state.", "The crystal's strongest bonds, judged by their lengths, formed layers before its relaxation, and now form a three-dimensional network.", "The ground state's moments on plutonium are the spins alone, without the orbital moments that spin–orbit coupling brings. The real moments on plutonium, and their order, may be quite different, or they may vanish."]}, "run_times": {"this_property": ["HSE06 single point with band energies, 2 runs (24 atoms, 12 k-points, bands at 7 k-points, spin-polarised): 39 to 72 min each on 32 vCPUs (Intel Xeon).", "PBEsol+U single point, 6 runs (24 atoms, 6 k-points, spin-polarised): 52 s to 12 min each on 4 vCPUs (Intel Xeon), summing to 38 min.", "PBEsol+U single point (24 atoms, 6 k-points, spin-polarised): 3.6 min on 16 vCPUs (Intel Xeon).", "PBEsol+U search for the lowest filling of the orbitals (24 atoms, 6 k-points, spin-polarised, light settings): 18 min on 4 vCPUs (Intel Xeon).", "PBEsol+U single point, with its SCF unconverged (24 atoms, 6 k-points, spin-polarised): 11 min on 4 vCPUs (Intel Xeon).", "Together these used 65 vCPU-hours."]}}